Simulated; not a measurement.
{"formula": "Zr3Rh2Pd", "space_group": "P4/mmm", "property": "orbital make-up of the electronic states", "method": {"name": "r²SCAN, with Löwdin's projections of the states", "program": "our DFT code", "known_error": "In our tests on 61 crystals, our DFT code and VASP agreed within 0.05 eV on a centre and 1 point on a share nine times in ten, but another choice of orbitals often changes a share by 10 to 60% of itself, and typically moves a centre by 0.1 eV, or by 0.3 for an early metal's d and 0.7 for a metal's p."}, "notes": ["Our DFT code projects the states on free atoms' orbitals, made orthogonal by Löwdin's method, and our own script averages over energy, so counts and shares are approximate.", "A shell's centre is the mean energy of the middle 80% of its filled states, over all its element's atoms, and its marks are the means around their 10% and 90% points. Its count includes its share of the bonds, so a formally empty shell has one too.", "Energies are from the Fermi level, and states are counted down to −12 eV, or −17 for Zr 4d. A shell may have gaps between its marks, so its centre is a mean and needn't be a level. Weight in a distant band can pull a mark far out, and the centre too.", "Densities of states are of both spins, and are converged to about 5%, except beside narrow peaks and in dips. Those at the Fermi level are averaged over about 0.1 eV, so beside a steep edge they take in its tail.", "The rest of the states lies in shells that aren't named, such as most elements' outer s, or in no orbital, as between the atoms. Most metals' empty p shells aren't projected on, so their neighbours' counts and shares take in part of that weight."], "structure": {"cell": {"a": 3.256, "c": 10.176}, "sites": [["Zr", "1a", 0, 0, 0], ["Zr", "2g", 0, 0, 0.326], ["Rh", "2h", 0.5, 0.5, 0.1607], ["Pd", "1d", 0.5, 0.5, 0.5]], "relaxed_in": "r²SCAN", "starting_structure": "a calculated one from the Alexandria database"}, "values": {"filled_shells": {"Zr 4d": {"electrons_per_atom": 2.9, "centre_eV": -2.82, "lower_mark_eV": -4.8, "upper_mark_eV": -0.3}, "Rh 4d": {"electrons_per_atom": 8.3, "centre_eV": -3.25, "lower_mark_eV": -4.5, "upper_mark_eV": -1.6}, "Pd 4d": {"electrons_per_atom": 9.2, "centre_eV": -3.83, "lower_mark_eV": -4.8, "upper_mark_eV": -2.2}}, "states_at_the_fermi_level_per_eV_per_atom": 0.91, "mean_states_per_eV_per_atom_in_ranges_from_the_fermi_level": {"−1.5 to 0 eV": 0.57, "−0.3 to 0 eV": 0.89, "0 to 0.3 eV": 0.99, "0 to 1.5 eV": 1.21}, "shares_at_the_fermi_level_percent": {"Zr 4d": 55, "Rh 4d": 24, "Pd 4d": 6, "the rest": 14}, "states_at_the_fermi_level_per_eV_per_atom_of_its_element": {"Zr 4d": 1.01, "Rh 4d": 0.66, "Pd 4d": 0.33}}, "ground_state": {"method": "r²SCAN", "program": "our DFT code", "energy_above_hull_meV_per_atom": 82, "magnetic_order": "none"}, "notes_on_the_results": {"notes": ["Within 1.5 eV of the Fermi level the density of states, per eV and atom and averaged over about 0.1 eV, is highest (1.34) at +0.70 eV. Within 1.5 eV of the Fermi level it is lowest (0.30) at −1.30 eV."]}, "run_times": {"this_property": ["Our DFT code, r²SCAN single point with density of states (6 atoms, 484 k-points, 2,800-point k-mesh for the density of states): 25 s on 4 vCPUs (AMD EPYC)."]}}